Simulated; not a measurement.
{"formula": "CsRhNpS3", "space_group": "P2_1/m", "property": "relaxed structure and formation energy", "method": {"name": "r²SCAN+rVV10", "program": "dft", "known_error": "On compounds of Pa to Cm in our tests, with or without rVV10, it missed over 50 measured formation enthalpies by 0.07 to 0.08 eV per atom and 147 volumes by 2.2% on average."}, "notes": ["A learned potential took the relaxation's first steps, and DFT finished it. No distortion of lower symmetry was looked for, except any that an order of spins or orbitals brings, so the crystal may be unstable against one.", "The values with spin–orbit coupling rest on a further run, with no atom moved and the spins started along c. All the others leave it out. With Pa to Cm we haven't tested the coupling's effect on the formation energy against measurement, and it can differ much between functionals and between programs.", "The hull is built from a list of measured and predicted phases of these elements, in the same method. Most of those were relaxed by a learned potential and then loosely by DFT, which in a few left the potential's cell as it was.", "In our tests the cohesive energies of 22 transition metals missed by 0.4 eV per atom on average, and a compound carries its elements' errors in proportion.", "In our tests the cohesive energies of Th to Cm missed by up to 1 eV per atom.", "The states at the Fermi level are averaged over about 0.1 eV.", "A label such as S1 counts that element's sites, in the structure's order.", "The formation energy is relative to bcc Cs, fcc Rh, α-Np and orthorhombic S₈.", "Our list of phases has no other structure of this formula, so none was compared.", "A partly filled 5f shell has several states in r²SCAN, and a calculation can end in one that is up to 0.1 eV per atom above the lowest, with another gap and another ranking of the magnetic orders.", "The moments on neptunium are the spins alone, without the orbital moment, which opposes the spin and is usually as large or larger. The real moments on neptunium, and their order, may be quite different, or they may vanish.", "Neptunium has no stable isotope, so this crystal is radioactive.", "r²SCAN puts the filled 5f levels of neptunium too high and the empty ones too low, which can close a gap.", "r²SCAN+rVV10 can give a metal moments that are too large, or that the real one lacks, and can choose the wrong order."], "structure": {"cell": {"a": 9.244, "b": 4.026, "c": 9.523, "beta": 110.57}, "sites": [["Cs", "2e", 0.2078, 0.25, 0.248], ["Rh", "2e", 0.0801, 0.25, 0.5918], ["Np", "2e", 0.6788, 0.25, 0.1525], ["S", "2e", 0.1318, 0.25, 0.8587], ["S", "2e", 0.5295, 0.25, 0.8479], ["S", "2e", 0.8152, 0.25, 0.4519]], "relaxed_in": "r²SCAN+rVV10", "before_relaxation": {"source": "a calculated one from the Alexandria database", "space_group": "P2_1/m", "cell": {"a": 9.263, "b": 4.015, "c": 9.681, "beta": 111.73}, "sites": [["Cs", "2e", 0.2108, 0.25, 0.2501], ["Rh", "2e", 0.0829, 0.25, 0.5938], ["Np", "2e", 0.6776, 0.25, 0.1534], ["S", "2e", 0.1384, 0.25, 0.8585], ["S", "2e", 0.5268, 0.25, 0.8522], ["S", "2e", 0.8085, 0.25, 0.4479]]}}, "values": {"formation_energy_eV_per_atom": -1.404, "energy_above_hull_meV_per_atom": 75, "cohesive_energy_eV_per_atom": 4.86, "band_gap_eV": 0.0, "states_at_fermi_level_per_eV_per_atom": 0.45, "unenhanced_sommerfeld_coefficient_mJ_per_K2_per_mol_of_atoms": 1.06, "density_g_per_cm3": 5.7, "volume_Å3_per_atom": 27.65, "magnetic_order": "antiferromagnetic", "kind_of_order_is_decided_in_this_method": true, "net_moment_μB_per_formula_unit": 0.0, "formation_energy_with_spin_orbit_eV_per_atom": -1.392, "band_gap_with_spin_orbit_eV": 0.0, "states_at_fermi_level_with_spin_orbit_per_eV_per_atom": 0.43, "dimensions_of_bonding": 3, "is_polar": false, "nearest_neighbours_Å": {"Rh–S": 2.33, "Np–S": 2.68, "Cs–S": 3.51}, "neighbours": {"Cs": "7 S (2 at 3.51, 1 at 3.52 and 4 at 3.56 Å)", "Rh": "4 S (2 at 2.33, 1 at 2.34 and 1 at 2.42 Å), 2 Rh at 2.74 Å and 2 Np at 3.34 Å [RhS₄ tetrahedron, angles 104 to 119°]", "Np": "6 S at 2.68 to 2.78 Å and 2 Rh at 3.34 Å [NpS₆ octahedron, angles 85 to 97°]", "S1": "1 Rh at 2.42 Å, 2 Np at 2.69 Å and 3 Cs (1 at 3.52 and 2 at 3.56 Å)", "S2": "3 Np (1 at 2.74 and 2 at 2.78 Å) and 2 Cs at 3.51 Å", "S3": "3 Rh (2 at 2.33 and 1 at 2.34 Å), 1 Np at 2.68 Å and 2 Cs at 3.56 Å"}, "shortest_distances_of_other_pairs_Å": {"Cs–Rh": 3.85}, "lowest_mixture_of_other_formulas": [{"formula": "CsNpS2", "space_group": "P6_3/mmc", "share_of_atoms": 0.667, "formation_energy_eV_per_atom": -1.926, "structure_is_from": "Alexandria"}, {"formula": "Rh17S15", "space_group": "Pm-3m", "share_of_atoms": 0.232, "formation_energy_eV_per_atom": -0.563, "structure_is_from": "the Materials Project"}, {"formula": "Rh3S4", "space_group": "C2/m", "share_of_atoms": 0.101, "formation_energy_eV_per_atom": -0.633, "structure_is_from": "the Materials Project"}], "energy_above_that_mixture_meV_per_atom": 75}, "notes_on_the_results": {"notes": ["Through its 4 S, Rh shares edges with 2 Rh and 2 Np, and corners with 2 Rh (Rh–S–Rh 119°) and 1 Np. Through its 6 S, Np shares edges with 2 Rh and 4 Np, and a corner with 1 Rh. That count leaves out Cs."]}, "run_times": {"relaxation_and_ground_state": ["The learned potential PET-OMat, first guess at the structure, which DFT may not use (12 atoms): 17 s on 4 vCPUs (Intel Xeon).", "r²SCAN+rVV10 single point (12 atoms, 32 k-points, spin-polarised): 3.2 min on 4 vCPUs (Intel Xeon).", "r²SCAN+rVV10 single point, 14 runs (spin-polarised): from 50 s (12 atoms, 144 k-points, light settings) to 22 min (12 atoms, 288 k-points) on 16 vCPUs, summing to 61 min.", "r²SCAN+rVV10 relaxation, 2 runs (spin-polarised): 5.5 min (24 atoms, 72 k-points, 5 steps) and 14 min (12 atoms, 120 k-points, 9 steps) on 16 vCPUs (Intel Xeon).", "r²SCAN+rVV10 single point with band energies (24 atoms, 144 k-points, bands at 110 k-points, spin-polarised): 6.4 min on 16 vCPUs (Intel Xeon).", "r²SCAN+rVV10 single point with density of states (24 atoms, 30 k-points, 240-point k-mesh for the density of states, spin-polarised): 76 s on 16 vCPUs (AMD EPYC).", "r²SCAN+rVV10+SOC single point with density of states (24 atoms, 30 k-points, 240-point k-mesh for the density of states): 26 min on 16 vCPUs (AMD EPYC).", "Together these used 30 vCPU-hours."]}}